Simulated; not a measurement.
{"formula": "LiRaH3", "space_group": "Pm-3m", "property": "relaxed structure and formation energy", "method": {"name": "r²SCAN", "program": "dft", "known_error": "On compounds other than oxides and halides in our tests, it missed measured formation enthalpies by 0.06 eV per atom and volumes by 1.6% on average."}, "notes": ["A learned potential took the relaxation's first steps, and DFT finished it. No distortion of lower symmetry was looked for, except any that an order of spins or orbitals brings, so the crystal may be unstable against one.", "The values with spin–orbit coupling rest on a further run, with no atom moved. All the others leave it out.", "The hull is built from a list of measured and predicted phases of these elements, in the same method. Most of those were relaxed by a learned potential and then loosely by DFT, which in a few left the potential's cell as it was.", "The formation energy leaves out zero-point energy, which matters with so much hydrogen.", "The formation energy is relative to bcc Li, bcc Ra and H₂ molecules.", "Our list of phases has no other structure of this formula, so none was compared.", "Nearly all the compounds of Ra from which the hull is built are copies of like elements' compounds, so a missing competing phase is likelier than usual.", "Radium has no stable isotope, so this crystal is radioactive.", "The gap in r²SCAN is typically 20 to 30% too narrow, by our tests."], "values": {"formation_energy_eV_per_atom": -0.561, "energy_above_hull_meV_per_atom": 0, "cohesive_energy_eV_per_atom": 2.57, "band_gap_eV": 3.05, "gap_is_direct": false, "least_direct_gap_eV": 3.74, "density_g_per_cm3": 5.63, "volume_Å3_per_atom": 13.93, "magnetic_order": "none", "formation_energy_with_spin_orbit_eV_per_atom": -0.561, "band_gap_with_spin_orbit_eV": 3.07, "least_direct_gap_with_spin_orbit_eV": 3.76, "dimensions_of_bonding": 3, "is_polar": false, "nearest_neighbours_Å": {"Li–H": 2.06, "Ra–H": 2.91}, "neighbours": {"Li": "6 H at 2.06 Å [LiH₆ octahedron]", "Ra": "12 H at 2.91 Å [RaH₁₂ cuboctahedron]", "H": "2 Li at 2.06 Å (180° apart) and 4 Ra at 2.91 Å"}, "shortest_distances_of_other_pairs_Å": {"Li–Ra": 3.56}, "lowest_mixture_of_other_formulas": [{"formula": "RaH2", "space_group": "Pnma", "share_of_atoms": 0.6, "formation_energy_eV_per_atom": -0.536, "structure_is_by_analogy": true}, {"formula": "LiH", "space_group": "Fm-3m", "share_of_atoms": 0.4, "formation_energy_eV_per_atom": -0.468, "structure_is_from": "the Materials Project"}], "energy_above_that_mixture_meV_per_atom": -52}, "structure": {"cell": {"a": 4.114}, "sites": [["Li", "1a", 0, 0, 0], ["Ra", "1b", 0.5, 0.5, 0.5], ["H", "3d", 0.5, 0, 0]], "relaxed_in": "r²SCAN", "before_relaxation": {"source": "a calculated one, made by putting other elements into a structure from the Materials Project or the Crystallography Open Database, with its cell estimated from like compounds, by learned potentials and a fit to DFT's volumes", "space_group": "Pm-3m", "cell": {"a": 4.144}, "sites": [["Li", "1a", 0, 0, 0], ["Ra", "1b", 0.5, 0.5, 0.5], ["H", "3d", 0.5, 0, 0]]}}, "notes_on_the_results": {"notes": ["Through its 6 H, Li shares faces with 8 Ra, and corners with 6 Li (Li–H–Li 180°). Through its 12 H, Ra shares faces with 8 Li and 6 Ra, and corners with 12 Ra.", "The relaxed crystal is itself among the listed phases, one built by analogy with a form of LiBaH₃.", "No moments survive from a start with parallel spins.", "The band gap is indirect, from X to M. The least direct gap lies at X."]}, "run_times": {"relaxation_and_ground_state": ["The learned potential PET-MAD, first guess at the structure, which DFT may not use (5 atoms): 20 s on 4 vCPUs (AMD EPYC).", "r²SCAN single point, 3 runs (5 atoms): from 5 s (9×9×9 k-mesh) to 11 s (128 k-points, spin-polarised) on 4 vCPUs (Intel Xeon), summing to 21 s.", "r²SCAN relaxation (5 atoms, 128 k-points, 4 steps): 11 s on 4 vCPUs (Intel Xeon).", "r²SCAN single point with band energies, 2 runs (5 atoms, 128 k-points): 4 s (bands at 19 k-points) and 7 s (bands at 50 k-points) on 4 vCPUs (Intel Xeon).", "r²SCAN+SOC single point with band energies (5 atoms, 5×5×5 k-mesh, bands at 9 k-points): 15 s on 4 vCPUs (Intel Xeon).", "Together these used 5.2 vCPU-minutes."]}}